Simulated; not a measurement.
{"material": "amorphous SiO₂/largely crystalline HfO₂ with an oxide layer of 50% Ba and 50% Tl, at 10.9×10¹⁴ cations/cm²", "family": "thinner and thicker dipole layers between amorphous silica and largely crystalline hafnia", "design": {"dopant": "Tl", "codopant": "Ba", "share": 50, "cations": 12}, "added_cations_1e14_per_cm2": {"Ba": 5.44, "Tl": 5.44}, "method": "Learned potentials made this structure. NEP89 quenched the two films, and PET-MAD relaxed them, and then, with every mass set to 25 u, melted the middle of the stack at 5000 K, held it at 3200 K for 4.5 ps, cooled it to 1400 K in 9 ps and then to 100 K, and relaxed it. r²SCAN at 500 eV (PAW, Γ point, dipole correction) then relaxed it for up to 12 steps, towards 0.12 eV/Å. Atoms tagged 0 stayed where the potentials put them, and those tagged 2 moved as one body. The undoped stacks' and crystalline oxides' values were calculated beforehand in the DFT code, with the same PAW files. A threshold shift is the vacuum step of a blank, which is the same stack with a layer of HfO₂, less this stack's. The blank's layer has as many cations as this one. What HSE06 adds to the blank is taken from a blank with eight. No cell was tested for whether bonds still join the silica to the hafnia.", "check_against_measurements": "At this dose the method failed its check. With La, Al and Y, mean shifts from the blank were 0.37 V off, where predicting no shift gives 0.29, though the three came out in the measured order. From the stack with no layer, which wasn't the check's zero, they were 0.20 V off. The measured values were interpolated or scaled from other doses, and the other elements and quantities are unchecked at this one. No measured shift was compared for Ba. No measured shift was compared for Tl.", "limits": "There is no silicon channel, gate metal or fixed charge, and the layer was put at the interface by hand. The potentials have no explicit long-range electrostatics. PET-MAD's energies favour large dipoles more than r²SCAN's do, so it probably exaggerates differences between layers. The slab's free faces can set its gap. The melt's height is fixed by an assumed volume for each oxide, which the added thickness mostly repeats.", "note": "This is one small glass. Its step scatters from glass to glass by 0.6 to 1.2 V, depending on the layer, so only the mean of many is a prediction. A state's shares are as the DFT code divides it among the atoms, and another division would give other shares.", "zero_of_the_shifts": "The blank only adds HfO₂ to HfO₂, which should shift nothing, yet its vacuum step lies 0.41 ± 0.05 V from that of the stack with no layer, for an unknown cause. So the zero of these shifts is unsure by about that much, and those from the blank were mostly more negative than the measured ones.", "threshold_shift_of_all_cells_V": {"mean": -1.543, "standard_error": 0.081, "cells": 124, "mean_from_the_stack_with_no_layer": -1.138}, "r2SCAN": {"vacuum_step_hafnia_less_silica_eV": -0.147, "slab_gap_eV": 1.939, "highest_filled_state_shares": {"O": 0.54, "Si": 0.0, "Hf": 0.02, "Ba": 0.04, "Tl": 0.4}, "lowest_empty_state_shares": {"O": 0.24, "Si": 0.01, "Hf": 0.01, "Ba": 0.14, "Tl": 0.61}, "threshold_shift_V": -1.58, "largest_force_left_eV_per_angstrom": 0.12, "dopants": {"Ba": {"effective_coordination_number": 4.16, "oxygen_bond_angstrom": 2.611, "share_of_its_oxygens_on_Si": 0.29, "share_of_its_oxygens_on_Hf": 0.62}, "Tl": {"effective_coordination_number": 2.24, "oxygen_bond_angstrom": 2.364, "share_of_its_oxygens_on_Si": 0.17, "share_of_its_oxygens_on_Hf": 0.67}}, "Si_O_Si_bridges": 46, "oxygens_on_one_Si": 4, "O_O_bonds": 0}, "structure_from_the_learned_potentials": {"cell_angstrom": [10.5, 10.5, 31.0], "elements": "O O O Si O Si Si Si Si O O O Si O O Si O O Si O Si O O Si O Si O Si O Si O O O O O Si O O Si O Si O O O O O O Si O O O O O O O Si O Si Si Si Si O Si O O O O O Si O O O O Hf O Hf Hf O O O O O O O O O Hf Hf O O O Hf O Hf O O O O Hf O Hf O O O Hf O Hf Hf O O O O Hf Hf Hf O Hf Hf O Hf O O O Hf Hf Hf O O O Hf O Hf O O O O O O O O Hf O O O Ba Tl O Tl Ba O O O Ba O Tl O Tl O O Ba Ba Tl Ba O Tl", "tags": "101001111001011111000011000010001111110101010010000100011110101101010100221221221222211121211122222122112111212212211112111122121221112121111222111111111111111111111", "positions_angstrom": [[3.074, 5.676, 9.832], [8.64, 5.703, 7.646], [2.069, 9.887, 9.589], [5.654, 4.928, 6.836], [6.681, 10.021, 8.945], [6.006, 0.955, 9.191], [0.904, 4.383, 12.252], [2.057, 7.386, 12.46], [1.75, 4.875, 9.356], [6.353, 4.644, 8.282], [8.553, 8.902, 7.527], [1.452, 3.256, 13.225], [1.719, 0.686, 8.627], [8.465, 1.004, 12.087], [7.426, 3.487, 12.193], [9.322, 10.256, 11.445], [4.655, 0.759, 10.046], [0.401, 10.487, 11.803], [2.967, 1.622, 6.058], [2.766, 3.223, 5.747], [8.082, 9.222, 9.025], [2.188, 3.916, 8.116], [7.88, 7.869, 9.905], [1.772, 0.304, 10.941], [8.873, 7.211, 5.499], [7.969, 4.474, 8.493], [9.904, 9.843, 5.486], [2.728, 4.519, 6.7], [9.779, 4.456, 12.437], [0.227, 0.651, 6.028], [0.451, 7.987, 6.868], [4.494, 1.259, 5.564], [3.95, 2.944, 11.543], [9.154, 10.14, 9.852], [8.453, 4.519, 10.023], [3.024, 7.3, 9.661], [1.443, 1.597, 9.977], [5.398, 5.75, 12.09], [8.563, 2.838, 6.105], [3.018, 0.467, 11.991], [8.208, 5.837, 6.075], [7.003, 1.897, 10.087], [2.876, 1.287, 7.652], [5.8, 1.292, 12.355], [8.455, 3.114, 7.718], [5.592, 3.574, 5.97], [1.648, 5.809, 12.689], [9.53, 8.482, 6.314], [0.432, 0.506, 7.643], [6.58, 5.996, 6.028], [1.726, 0.815, 5.365], [1.929, 7.734, 10.866], [4.114, 5.325, 6.962], [0.811, 6.047, 8.654], [7.326, 1.817, 5.689], [7.753, 7.754, 11.516], [6.28, 8.202, 12.039], [4.323, 1.446, 11.485], [4.977, 7.217, 11.733], [1.43, 6.865, 7.402], [7.162, 1.96, 11.693], [1.761, 5.754, 6.251], [8.411, 4.69, 11.623], [1.046, 4.221, 10.631], [8.563, 4.352, 5.419], [3.711, 7.557, 12.783], [5.712, 1.647, 7.803], [4.474, 7.741, 10.252], [5.797, 2.002, 6.232], [8.782, 8.882, 12.155], [2.737, 7.598, 8.033], [9.898, 2.016, 5.724], [8.164, 3.106, 23.821], [9.638, 10.106, 25.206], [2.609, 8.366, 18.128], [9.64, 3.106, 25.206], [1.801, 8.355, 24.103], [1.522, 8.385, 21.92], [0.434, 4.854, 25.573], [2.914, 6.605, 23.818], [9.292, 6.807, 19.845], [5.635, 6.607, 23.624], [8.493, 1.357, 25.634], [3.242, 4.856, 25.632], [8.162, 6.609, 23.822], [4.265, 1.384, 21.716], [5.396, 3.154, 21.483], [2.795, 8.314, 20.191], [0.433, 8.356, 25.576], [1.449, 6.608, 20.058], [5.634, 10.106, 23.625], [5.336, 10.096, 21.531], [2.85, 1.314, 18.128], [0.091, 6.641, 21.533], [0.388, 3.105, 23.618], [5.682, 1.355, 25.581], [2.916, 3.106, 23.817], [8.494, 8.358, 25.635], [4.388, 3.104, 25.208], [3.926, 10.12, 19.988], [7.051, 1.357, 24.11], [3.241, 1.356, 25.631], [1.423, 8.359, 13.564], [1.397, 10.157, 19.964], [7.053, 4.857, 24.108], [9.463, 8.385, 21.84], [5.377, 6.571, 21.513], [0.088, 10.131, 21.5], [0.385, 10.104, 23.619], [4.24, 4.859, 21.749], [0.386, 6.606, 23.619], [8.494, 4.858, 25.633], [8.006, 8.351, 20.414], [7.049, 8.357, 24.111], [1.803, 4.854, 24.103], [1.516, 1.352, 21.95], [2.734, 4.838, 20.267], [2.782, 1.409, 20.269], [1.505, 4.835, 21.956], [4.385, 10.105, 25.209], [4.274, 8.331, 21.701], [6.653, 3.243, 19.894], [3.983, 6.558, 19.922], [8.067, 4.874, 20.029], [1.802, 1.356, 24.102], [9.638, 6.606, 25.205], [9.128, 10.06, 19.91], [5.683, 4.855, 25.578], [9.511, 4.888, 21.56], [4.386, 6.604, 25.208], [5.637, 3.105, 23.624], [7.979, 1.394, 20.113], [6.785, 8.342, 22.018], [6.785, 1.35, 21.843], [3.24, 8.356, 25.63], [2.537, 4.898, 18.164], [0.433, 1.357, 25.573], [6.58, 9.901, 19.939], [1.417, 3.074, 19.982], [9.48, 1.344, 21.675], [0.053, 3.091, 21.475], [2.913, 10.106, 23.818], [8.162, 10.107, 23.822], [5.681, 8.356, 25.583], [0.552, 6.565, 17.789], [3.268, 9.017, 14.787], [5.894, 4.511, 15.539], [7.103, 10.163, 14.372], [5.082, 0.0, 17.862], [3.97, 3.155, 19.931], [9.19, 3.04, 19.852], [6.786, 4.874, 21.935], [8.031, 3.09, 16.512], [8.095, 5.006, 18.056], [1.382, 3.061, 17.496], [8.893, 0.812, 15.272], [8.65, 9.826, 17.226], [8.09, 6.249, 11.992], [7.506, 1.195, 18.099], [4.061, 4.267, 13.56], [5.237, 5.17, 17.969], [1.29, 10.159, 17.63], [0.577, 1.111, 14.305], [6.713, 6.657, 19.96], [6.84, 6.348, 14.71]]}, "structure_after_r2SCAN": {"cell_angstrom": [10.5, 10.5, 31.0], "elements": "O O O Si O Si Si Si Si O O O Si O O Si O O Si O Si O O Si O Si O Si O Si O O O O O Si O O Si O Si O O O O O O Si O O O O O O O Si O Si Si Si Si O Si O O O O O Si O O O O Hf O Hf Hf O O O O O O O O O Hf Hf O O O Hf O Hf O O O O Hf O Hf O O O Hf O Hf Hf O O O O Hf Hf Hf O Hf Hf O Hf O O O Hf Hf Hf O O O Hf O Hf O O O O O O O O Hf O O O Ba Tl O Tl Ba O O O Ba O Tl O Tl O O Ba Ba Tl Ba O Tl", "tags": "101001111001011111000011000010001111110101010010000100011110101101010100221221221222211121211122222122112111212212211112111122121221112121111222111111111111111111111", "positions_angstrom": [[3.092, 5.71, 9.816], [8.64, 5.703, 7.646], [2.07, 9.895, 9.585], [5.654, 4.928, 6.836], [6.681, 10.021, 8.945], [6.008, 0.955, 9.191], [0.93, 4.386, 12.229], [2.144, 7.352, 12.41], [1.774, 4.891, 9.354], [6.353, 4.644, 8.282], [8.553, 8.902, 7.527], [1.563, 3.304, 13.192], [1.719, 0.686, 8.627], [8.484, 1.026, 12.042], [7.411, 3.496, 12.196], [9.33, 10.259, 11.421], [4.661, 0.746, 10.037], [0.405, 10.496, 11.797], [2.967, 1.622, 6.058], [2.766, 3.223, 5.747], [8.082, 9.222, 9.025], [2.188, 3.916, 8.116], [7.91, 7.866, 9.905], [1.777, 0.318, 10.944], [8.873, 7.211, 5.499], [7.969, 4.474, 8.493], [9.904, 9.843, 5.486], [2.728, 4.519, 6.7], [9.793, 4.325, 12.408], [0.227, 0.651, 6.028], [0.451, 7.987, 6.868], [4.494, 1.259, 5.564], [3.962, 2.964, 11.458], [9.165, 10.144, 9.828], [8.441, 4.524, 10.024], [3.04, 7.338, 9.639], [1.434, 1.603, 9.968], [5.589, 5.727, 11.547], [8.563, 2.838, 6.105], [3.031, 0.489, 11.971], [8.208, 5.837, 6.075], [7.003, 1.906, 10.073], [2.876, 1.287, 7.652], [5.8, 1.317, 12.336], [8.455, 3.114, 7.718], [5.592, 3.574, 5.97], [1.589, 5.837, 12.65], [9.53, 8.482, 6.314], [0.432, 0.506, 7.643], [6.58, 5.996, 6.028], [1.726, 0.815, 5.365], [1.954, 7.752, 10.839], [4.114, 5.325, 6.962], [0.811, 6.047, 8.654], [7.326, 1.817, 5.689], [7.798, 7.734, 11.524], [6.314, 8.183, 12.013], [4.321, 1.466, 11.457], [5.066, 7.195, 11.539], [1.43, 6.865, 7.402], [7.166, 1.975, 11.676], [1.761, 5.754, 6.251], [8.416, 4.694, 11.632], [1.067, 4.226, 10.611], [8.563, 4.352, 5.419], [3.81, 7.324, 12.659], [5.712, 1.647, 7.803], [4.483, 7.861, 10.15], [5.797, 2.002, 6.232], [8.798, 8.901, 12.144], [2.737, 7.598, 8.033], [9.898, 2.016, 5.724], [7.787, 3.588, 23.571], [9.26, 10.588, 24.955], [2.346, 8.867, 17.867], [9.262, 3.588, 24.955], [1.423, 8.837, 23.852], [1.15, 8.864, 21.657], [0.056, 5.336, 25.323], [2.536, 7.087, 23.568], [8.935, 7.278, 19.606], [5.257, 7.089, 23.374], [8.115, 1.839, 25.384], [2.864, 5.338, 25.382], [7.785, 7.091, 23.571], [3.893, 1.872, 21.471], [5.031, 3.635, 21.241], [2.449, 8.78, 19.96], [0.056, 8.838, 25.326], [1.088, 7.095, 19.795], [5.256, 10.588, 23.374], [4.963, 10.57, 21.297], [2.541, 1.805, 17.874], [-0.271, 7.127, 21.285], [0.01, 3.587, 23.367], [5.304, 1.837, 25.33], [2.538, 3.588, 23.567], [8.116, 8.84, 25.384], [4.01, 3.586, 24.958], [3.561, 10.6, 19.764], [6.674, 1.839, 23.859], [2.863, 1.838, 25.381], [1.566, 8.35, 13.511], [1.037, 10.623, 19.697], [6.675, 5.339, 23.857], [9.092, 8.862, 21.598], [5.017, 7.042, 21.26], [-0.27, 10.608, 21.255], [0.007, 10.586, 23.368], [3.868, 5.334, 21.517], [0.008, 7.088, 23.369], [8.117, 5.34, 25.383], [7.64, 8.818, 20.181], [6.672, 8.839, 23.861], [1.425, 5.336, 23.852], [1.14, 1.826, 21.687], [2.361, 5.332, 20.051], [2.429, 1.892, 20.029], [1.12, 5.327, 21.701], [4.007, 10.587, 24.958], [3.898, 8.799, 21.451], [6.285, 3.745, 19.618], [3.623, 7.018, 19.675], [7.716, 5.378, 19.784], [1.424, 1.838, 23.851], [9.261, 7.088, 24.955], [8.77, 10.544, 19.686], [5.305, 5.337, 25.328], [9.139, 5.36, 21.288], [4.008, 7.086, 24.958], [5.26, 3.587, 23.373], [7.618, 1.865, 19.903], [6.408, 8.801, 21.765], [6.406, 1.838, 21.588], [2.863, 8.838, 25.38], [2.151, 5.361, 17.927], [0.056, 1.839, 25.323], [6.214, 10.348, 19.716], [1.051, 3.553, 19.732], [9.106, 1.83, 21.428], [-0.315, 3.564, 21.224], [2.535, 10.588, 23.568], [7.784, 10.589, 23.571], [5.304, 8.838, 25.333], [0.212, 7.01, 17.515], [3.258, 9.012, 14.831], [5.813, 4.882, 15.485], [6.865, 10.186, 14.309], [4.726, 0.346, 17.647], [3.606, 3.642, 19.69], [8.82, 3.51, 19.56], [6.426, 5.354, 21.663], [7.883, 3.344, 16.429], [7.812, 5.54, 17.752], [1.038, 3.509, 17.252], [8.506, 1.089, 15.105], [8.329, 10.174, 17.134], [8.234, 6.266, 12.029], [7.134, 1.578, 17.903], [4.328, 4.508, 13.327], [4.803, 5.318, 17.803], [0.983, 10.61, 17.393], [0.225, 1.428, 14.17], [6.358, 7.117, 19.699], [7.257, 6.636, 15.582]]}, "run_times": ["melt and quench of 2 cells with the learned potential PET-MAD, 64 runs (165 atoms): 3,746 to 5,618 s each on 4 vCPUs (AMD EPYC).", "r²SCAN relaxation, 124 runs (165 atoms): 135 to 843 s each on 16 vCPUs (AMD EPYC, Intel Xeon).", "HSE06 single point, 4 runs (165 atoms): 507 to 550 s each on 16 vCPUs (AMD EPYC)."]}